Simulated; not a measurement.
{"formula": "ZnTaNbO6", "space_group": "P2_12_12", "property": "lattice thermal conductivity", "of": {"temperature_K": 600}, "method": {"name": "the phonons' Boltzmann equation with three-phonon, four-phonon and isotope scattering, and wave-like tunnelling between branches, on forces from r²SCAN", "program": "The DFT code, phono3py 4.13 and FourPhonon 1.3, with our own scripts for the force constants", "known_error": "In our test of r²SCAN near 300 K on 7 crystals with such strongly damped phonons, it was typically a factor of 1.4 from the measured value, and mostly too low."}, "notes": ["Ta and Nb are ordered here on sites with like surroundings, over which a real sample may mix them at random. The conductivity is the ordered model's. Scattering by disorder is left out, so the disordered alloy's may be several times lower, above all where it mixes unlike masses.", "The conductivity is a mean over directions, for the perfect lattice as it is at 0 K, whether or not that survives to this temperature.", "The force constants were fitted to the forces in 70 randomly displaced supercells, with Born charges found by perturbation theory with r²SCAN.", "The strongest bonds set the cubic forces' share, which says little of a loosely held atom.", "The carriers' medians are weighted by the heat that each mode carries, and that of the free path needn't be the product of the other two. These medians follow whichever modes still carry the heat, so more scattering can raise them.", "Branches are counted from the lowest at each wavevector.", "The phonons' mesh has 147 wavevectors, and a listed mode's share of the heat is that of all its equivalent wavevectors together. The modes nearest Γ also stand for the longer waves that the mesh misses, so their shares, and those of the lowest frequencies, depend on the mesh.", "Tunnelling between branches is in the conductivity, and is left out of the shares of the heat and of the medians.", "Wavevectors q are in the reciprocal axes of the conventional cell.", "The values leave out spin–orbit coupling.", "The remaining notes are on the crystal's structure and ground state.", "In a wide-gap oxide of Ti, V, Nb, Ta, Mo or W, the gap in r²SCAN is typically 0 to 15% below the measured edge of absorption, by our tests."], "caution": "Some of these results are doubtful; see the notes after them.", "structure": {"cell": {"a": 5.029, "b": 14.191, "c": 5.734}, "sites": [["Zn", "2a", 0, 0, 0.0753], ["Zn", "2b", 0, 0.5, 0.5899], ["Ta", "4c", 0.0059, 0.3392, 0.0727], ["Nb", "4c", 0.0057, 0.1589, 0.566], ["O", "4c", 0.1628, 0.0792, 0.3651], ["O", "4c", 0.1637, 0.4202, 0.8691], ["O", "4c", 0.1652, 0.7437, 0.3739], ["O", "4c", 0.1701, 0.7548, 0.8752], ["O", "4c", 0.1791, 0.096, 0.8525], ["O", "4c", 0.1792, 0.4039, 0.3563]], "relaxed_in": "r²SCAN", "starting_structure": "a guess, made by putting other elements into another crystal's structure, and relaxing or resizing it with learned potentials"}, "values": {"conductivity_W_per_m_K": 2.3, "conductivity_by_axis_W_per_m_K": {"a": 2.9, "b": 1.9, "c": 2.0}, "isotopically_pure_conductivity_W_per_m_K": 2.3, "conductivity_in_100_nm_grains_W_per_m_K": 2.1, "conductivity_by_axis_within_one_100_nm_grain_W_per_m_K": {"a": 2.6, "b": 1.8, "c": 1.8}, "frequency_below_which_heat_is_carried_in_100_nm_grains_cm-1": {"50%": 66, "90%": 334}, "percent_of_heat_by_the_lowest_three_branches_in_100_nm_grains": 56, "lattice_thermal_diffusivity_mm2_per_s": 0.68, "isochoric_heat_capacity_MJ_per_m3_K": 3.35, "heat_carriers": {"median_free_path_nm": 10, "median_speed_km_per_s": 2.7, "median_lifetime_ps": 3.3, "percent_of_heat_capacity_that_carries_half_the_heat": 0.66}, "frequency_below_which_heat_is_carried_cm-1": {"50%": 61, "90%": 287}, "percent_of_heat_by_frequency_cm-1": {"0 to 50": 38, "50 to 100": 40, "100 to 150": 5, "150 to 200": 5, "200 to 250": 2, "250 to 300": 2, "300 to 350": 2, "350 to 400": 2, "400 to 450": 1, "450 to 500": 1, "over 500": 5}, "percent_of_heat_by_branch": {"1": 27, "2": 19, "3": 16, "4": 5, "5": 7, "6": 3, "7 to 108": 23}, "modes_that_carry_the_most_heat": [{"branch": 1, "at": "q = (0, 1/3, 1/7)", "equivalent_wavevectors": 4, "frequency_cm-1": 32, "speed_km_per_s": 2.7, "lifetime_ps": 26, "percent_of_heat": 5.7}, {"branch": 3, "at": "q = (1/7, 0, 0)", "equivalent_wavevectors": 2, "frequency_cm-1": 58, "speed_km_per_s": 5.5, "lifetime_ps": 6.3, "percent_of_heat": 3.9}, {"branch": 1, "at": "q = (1/7, 1/3, 0)", "equivalent_wavevectors": 4, "frequency_cm-1": 36, "speed_km_per_s": 2.8, "lifetime_ps": 15, "percent_of_heat": 3.8}, {"branch": 1, "at": "q = (1/7, 1/3, 1/7)", "equivalent_wavevectors": 8, "frequency_cm-1": 43, "speed_km_per_s": 2.8, "lifetime_ps": 7.4, "percent_of_heat": 3.4}, {"branch": 2, "at": "q = (0, 0, 1/7)", "equivalent_wavevectors": 2, "frequency_cm-1": 27, "speed_km_per_s": 3.2, "lifetime_ps": 14, "percent_of_heat": 2.5}, {"branch": 3, "at": "q = (0, 0, 1/7)", "equivalent_wavevectors": 2, "frequency_cm-1": 46, "speed_km_per_s": 5.2, "lifetime_ps": 4.9, "percent_of_heat": 2.3}, {"branch": 2, "at": "q = (1/7, 1/3, 1/7)", "equivalent_wavevectors": 8, "frequency_cm-1": 46, "speed_km_per_s": 2.9, "lifetime_ps": 4.8, "percent_of_heat": 2.3}, {"branch": 1, "at": "q = (1/7, 0, 1/7)", "equivalent_wavevectors": 4, "frequency_cm-1": 39, "speed_km_per_s": 3.0, "lifetime_ps": 7.7, "percent_of_heat": 2.2}], "heat_capacity_weighted_anharmonic_linewidth_percent_of_frequency": 5.0, "cubic_forces_at_classical_thermal_displacements_percent_of_harmonic": 20, "four_phonon_percent_of_heat_carrying_phonons_scattering": 9, "tunnelling_percent_of_conductivity": 38}, "ground_state": {"method": "r²SCAN", "program": "dft", "energy_above_hull_meV_per_atom": 0, "magnetic_order": "none"}, "notes_on_the_results": {"notes": ["The conductivity would be 6% higher without four-phonon scattering, and unchanged in the relaxation-time approximation.", "Our own correction for the longest sound waves, which phono3py's mesh samples poorly, gives 10% of the conductivity.", "The grains' walls are taken to scatter every phonon. The conductivity in grains includes 0.87 W/(m K) of tunnelling, which was calculated again with the walls' scattering added to the modes' widths. The values by axis within one grain include tunnelling.", "Tunnelling isn't calculated again for the mean values without four-phonon scattering and with one isotope of each element, but is held at 0.87 W/(m K).", "By the fitted force constants, the lowest optical mode at Γ is 60 cm⁻¹, moving the atoms mostly along c, with 53% of its kinetic energy on Ta, 25% on Nb and 21% on O; and the lowest mode of the waves that double the cell, at q = (0, 1/2, 0), is 35 cm⁻¹, moving the atoms mostly along c, with 44% of its kinetic energy on Ta, 21% on O, 21% on Nb and 14% on Zn. Under 40 cm⁻¹ the fit can be off by tens of cm⁻¹, and can hide a weak instability. A mode can be low because its atoms are heavy, so these shares needn't show which atom is held most loosely.", "At 600 K its phonons are strongly damped. Heat then also shifts their frequencies, which is left out, and can change the value by a third or more.", "A separate calculation of its harmonic spectrum, by frozen waves, found no imaginary mode at its own wavevectors."]}, "run_times": {"this_property": ["Drawing of randomly displaced supercells: 4 s on 4 vCPUs (Intel Xeon).", "r²SCAN single point, 74 runs: from 6 s (108 atoms, 3 k-points) to 45 s (108 atoms, 12 k-points) on 16 vCPUs, summing to 19 min.", "r²SCAN DFPT permittivity and Born charges with their ground state (36 atoms, 24 k-points, further k-points of its own for the field's response): 18 s on 16 vCPUs (AMD EPYC).", "phono3py and FourPhonon, phonon Boltzmann transport with three-phonon scattering and randomly sampled four-phonon processes, after a fit of force constants to given forces (36 atoms, 147 three-phonon q-points): 12 min on 16 vCPUs (AMD EPYC).", "Together these used 8.5 vCPU-hours."]}}